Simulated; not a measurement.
{"formula": "Mg5Rh2Zn5", "space_group": "C2/m", "property": "optical response and colour of a metal", "method": {"name": "r²SCAN", "program": "dft", "known_error": "In our tests on 21 metals, its reflectance near 633 nm missed the measured one by 4 percentage points in the median, but by 19 to 28 in copper, TiN and AuAl₂, and in an earlier test by 38 in VN."}, "notes": ["The spectrum is that of independent particles, without local fields or spin–orbit coupling. The free electrons' damping isn't calculated, but taken as 0.1 eV. The transitions between bands are smeared by 0.1 eV, and their lifetimes, which would smooth peaks and dips, are left out.", "A reflectance is a flat surface's at normal incidence, and the colour is that of its mirror reflection in daylight. They and ε are means over polarisations. The film is free-standing and has that mean ε, and the sunlight is AM1.5G. The sphere is far smaller than the wavelength, and a value for a range is a mean over photon energy. The dip is the lowest clear local minimum from 390 to 750 nm, and its place is only rough.", "The lowest plasmon is taken as the first energy at which ε₁ rises through zero with an ε₂ under 2, or under 5 if that zero is sharp. The strongest peak of energy loss can lie far higher. Over 8 eV ε₁ often grazes zero, so the plasmon can be many eV wide, and another zero could have counted. Its energy hasn't been tested against measurement."], "structure": {"cell": {"a": 7.59, "b": 4.434, "c": 12.208, "beta": 103.31}, "sites": [["Mg", "2a", 0, 0, 0], ["Mg", "4i", 0.1918, 0, 0.5952], ["Mg", "4i", 0.2696, 0, 0.8311], ["Rh", "4i", 0.4403, 0, 0.2892], ["Zn", "2d", 0, 0.5, 0.5], ["Zn", "4i", 0.1063, 0, 0.2934], ["Zn", "4i", 0.3608, 0, 0.0694]], "relaxed_in": "r²SCAN", "starting_structure": "a calculated one from the Alexandria database"}, "values": {"unscreened_plasma_energy_of_free_electrons_eV": 5.4, "least_unscreened_plasma_energy_over_polarisations_eV": 3.53, "polarisation_of_plasmon_and_onset": "in the direction in which the crystal conducts best", "lowest_plasmon_eV": 12.86, "interband_onset_eV": null, "reflectance_percent": {"450 nm": 57, "550 nm": 65, "633 nm": 61, "650 nm": 59}, "permittivity_at_633_nm": {"ε1": -3.8, "ε2": 27}, "dip_in_reflectance": {"wavelength_nm": 700, "reflectance_percent": 56}, "interband_ε2": {"0.5 eV": 62, "0.75 eV": 42, "1 eV": 25, "1.25 eV": 21, "1.5 eV": 17, "2 eV": 27, "3 eV": 12, "5 eV": 4.7}, "plasmonic_quality_−ε1/ε2_at_633_nm": 0.14, "colour_CIELAB": {"L*": 84, "a*": -3, "b*": 6, "C*": 6}, "sunlight_absorbed_by_an_opaque_piece_percent": 34, "daylight_through_a_10_nm_film_percent": 21, "width_of_hyperbolic_range_eV": 0.0, "absorption_of_a_small_sphere_in_water_um2_per_um3": {"400 to 700 nm": 17, "700 to 1350 nm": 5.7}, "mean_interband_ε2_from_800_to_2500_nm": 31}, "ground_state": {"method": "r²SCAN", "program": "dft", "energy_above_hull_meV_per_atom": 111, "magnetic_order": "none"}, "notes_on_the_results": {"notes": ["The free electrons' plasma energy is 5.40 eV (6.2 along b, 6.0 along a and 3.5 perpendicular to the ab plane). The plasmon is given for light polarised in the direction in which the crystal conducts best. With the transitions between bands, the lowest plasmon lies at 12.86 eV, where that polarisation's ε₁ rises through zero and ε₂, with the free electrons' part, is 0.72.", "Up to 8 eV, the mean ε₂ of the transitions between bands has a local peak of 27 at 2.0 eV. For light polarised in the direction in which the crystal conducts best, the ε₂ of the transitions between bands is already over 1 at 0.3 eV, the lowest energy that is looked at, so no onset is given. A clear window, in which it stays under 1 just above the plasmon, is looked for only where the plasmon lies under 5 eV.", "The absorption of a small sphere of it in water has no strong, clear peak between 0.5 and 5 eV, but rises to 112 μm² per μm³ by 5 eV. The sphere's plasmon needs ε₁ near −3.5 and a small ε₂.", "From 1.51 eV to 1.93 eV, ε₁ is negative for one polarisation and positive for another. But to count as hyperbolic it has to be larger in size than ε₂ in both, and no such range is 0.05 eV wide. Within that stretch it comes nearest at 1.72 eV, where ε is −5.0 + 16i along b and 8.0 + 26i at 3° from c."]}, "run_times": {"this_property": ["r²SCAN single point with independent-particle optics (12 atoms, 300 k-points, 145 bands, k·p interpolation between the k-points): 80 s on 16 vCPUs (Intel Xeon)."]}}